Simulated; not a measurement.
{"formula": "Ti4CoCu", "space_group": "P4/mmm", "property": "relaxed structure and formation energy", "method": {"name": "r²SCAN", "program": "dft", "known_error": "On magnetic metals in our tests, it missed measured formation enthalpies by 0.08 eV per atom and volumes by 2% on average. Its competing phases and elements may have used one too. Put on one zero, their energies agreed within 0.13 meV per atom in nine of ten, but about one magnetic run in fifty ended in another state."}, "notes": ["A learned potential took the relaxation's first steps, and DFT finished it. No distortion of lower symmetry was looked for, except any that an order of spins or orbitals brings, so the crystal may be unstable against one.", "The hull is built from a list of measured and predicted phases of these elements, in the same method. Most of those were relaxed by a learned potential and then loosely by DFT, which in a few left the potential's cell as it was.", "In our tests the cohesive energies of 22 transition metals missed by 0.4 eV per atom on average, and a compound carries its elements' errors in proportion.", "The states at the Fermi level are averaged over about 0.1 eV.", "A label such as Ti1 counts that element's sites, in the structure's order.", "The formation energy is relative to ω-Ti (lower in r²SCAN than its usual form), ferromagnetic fcc Co (lower in r²SCAN than its usual form) and fcc Cu.", "Our list of phases has no other structure of this formula, so none was compared.", "r²SCAN puts the magnetic metals Cr, Fe and Co too low in energy beside many of their compounds, so one that has been made can seem unstable, most of all where that element is among its competing phases. In our tests, the formation energies of CoSb, Co₂P, Zr₂Co, HfCo₂, FeGe, FeSi and Cr₃Si lay about 0.1 to 0.2 eV per atom above measured ones, but those of Pt's alloys with Cr or Fe (CrPt₃, FePt, FePt₃ and Fe₃Pt) lay about as far below.", "r²SCAN can give a metal moments that are too large, or that the real one lacks, and can choose the wrong order."], "caution": "Some of these results are doubtful; see the notes after them.", "structure": {"cell": {"a": 2.961, "c": 10.139}, "sites": [["Ti", "2g", 0, 0, 0.3323], ["Ti", "2h", 0.5, 0.5, 0.1488], ["Co", "1a", 0, 0, 0], ["Cu", "1d", 0.5, 0.5, 0.5]], "relaxed_in": "r²SCAN", "before_relaxation": {"source": "a calculated one from the Open Quantum Materials Database", "space_group": "P4/mmm", "cell": {"a": 2.951, "c": 10.139}, "sites": [["Ti", "2g", 0, 0, 0.3295], ["Ti", "2h", 0.5, 0.5, 0.1491], ["Co", "1a", 0, 0, 0], ["Cu", "1d", 0.5, 0.5, 0.5]]}}, "values": {"formation_energy_eV_per_atom": -0.184, "energy_above_hull_meV_per_atom": 10, "cohesive_energy_eV_per_atom": 4.74, "band_gap_eV": 0.0, "states_at_fermi_level_per_eV_per_atom": 0.56, "unenhanced_sommerfeld_coefficient_mJ_per_K2_per_mol_of_atoms": 1.32, "density_g_per_cm3": 5.87, "volume_Å3_per_atom": 14.81, "magnetic_order": "ferromagnetic", "kind_of_order_is_decided_in_this_method": false, "net_moment_μB_per_formula_unit": 0.64, "dimensions_of_bonding": 3, "is_polar": false, "nearest_neighbours_Å": {"Ti–Co": 2.58, "Ti–Cu": 2.7}, "neighbours": {"Ti1": "4 Cu at 2.70 Å, 9 Ti (4 at 2.80, 4 at 2.96 and 1 at 3.40 Å) and 1 Co at 3.37 Å", "Ti2": "4 Co at 2.58 Å and 9 Ti (4 at 2.80, 4 at 2.96 and 1 at 3.02 Å)", "Co": "8 Ti at 2.58 Å and 4 Co at 2.96 Å", "Cu": "8 Ti at 2.70 Å and 4 Cu at 2.96 Å [cuboctahedron]"}, "lowest_mixture_of_other_formulas": [{"formula": "Ti2Cu", "space_group": "I4/mmm", "share_of_atoms": 0.5, "formation_energy_eV_per_atom": -0.117, "structure_is_from": "the Materials Project"}, {"formula": "TiCo", "space_group": "Pm-3m", "share_of_atoms": 0.333, "formation_energy_eV_per_atom": -0.408, "structure_is_from": "the Materials Project"}, {"formula": "Ti", "share_of_atoms": 0.167}], "energy_above_that_mixture_meV_per_atom": 10}, "notes_on_the_results": {"notes": ["The relaxed crystal is itself among the listed phases, one from OQMD.", "The magnetic order is undecided, since the lowest states are too close to rank with confidence."]}, "run_times": {"relaxation_and_ground_state": ["The learned potential PET-OMat, first guess at the structure, which DFT may not use (6 atoms): 11 s on 4 vCPUs (Intel Xeon).", "r²SCAN single point, 9 runs: from 8 s (6 atoms, 484 k-points, light settings) to 25 s (6 atoms, 1,152 k-points, spin-polarised) on 4 vCPUs (AMD EPYC), summing to 2.6 min.", "r²SCAN single point, 5 runs (spin-polarised): from 13 s (12 atoms, 256 k-points, light settings) to 41 s (24 atoms, 128 k-points, light settings) on 16 vCPUs (AMD EPYC), summing to 2.0 min.", "r²SCAN relaxation (6 atoms, 486 k-points, spin-polarised, 5 steps): 12 s on 16 vCPUs (AMD EPYC).", "r²SCAN single point with band energies (6 atoms, 1,152 k-points, bands at 241 k-points, spin-polarised): 18 s on 16 vCPUs (AMD EPYC).", "Together these used 51 vCPU-minutes."]}}